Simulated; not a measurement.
{"formula": "PdInSb", "space_group": "F-43m", "property": "Mössbauer parameters", "of": {"nucleus": "121Sb"}, "method": {"name": "r²SCAN", "program": "dft", "known_error": "In our tests its isomer shifts missed 16 measured ones by 0.5 mm/s on average, and its quadrupole couplings missed 83 measured ones of various elements, three of them Sb's, by 10% in the median."}, "notes": ["The parameters are for atoms at rest. Velocities are for the γ ray of 37.13 keV.", "The isomer shift is against InSb, from the density at the nucleus by a straight line that is fitted to the measured shifts of 16 sites. In our tests that line put InSb itself at +0.47 mm/s, and not at zero. How well it ranks similar crystals hasn't been tested.", "The values leave out spin–orbit coupling."], "values": {"sites": {"Sb": {"isomer_shift_mm_per_s": -0.96, "quadrupole_coupling_mm_per_s": 0}}}, "structure": {"cell": {"a": 6.474}, "sites": [["Pd", "4a", 0, 0, 0], ["In", "4c", 0.25, 0.25, 0.25], ["Sb", "4d", 0.75, 0.75, 0.75]], "relaxed_in": "r²SCAN", "starting_structure": "a calculated one from the Open Quantum Materials Database"}, "ground_state": {"method": "r²SCAN", "program": "dft", "energy_above_hull_meV_per_atom": 34, "magnetic_order": "none"}, "notes_on_the_results": {"notes": ["By Löwdin's projections, Sb's valence shell holds 1.59 s and 3.29 p electrons. These counts move charge from anions to cations, so they compare only between sites with like neighbours, and to about 0.03 electron. In a few test crystals an s electron was worth about −19 mm/s of shift, and a p electron +1."]}, "run_times": {"this_property": ["r²SCAN single point with electric field gradients, 2 runs (3 atoms): 16 s (18×18×18 k-mesh) and 29 s (25×25×25 k-mesh) on 4 vCPUs (AMD EPYC).", "r²SCAN single point (3 atoms, 15×15×15 k-mesh): 13 s on 4 vCPUs (AMD EPYC).", "Together these used 3.9 vCPU-minutes."]}}